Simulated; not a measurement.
{"material": "amorphous Al₀.₅Zr₀.₅O₁.₅N₀.₁₇ on 4H-SiC", "family": "amorphous insulators on GaN and silicon carbide", "design": {"channel": "4H-SiC", "host": "Zr", "guest": "Al", "share": 0.5, "nitrogen": 0.1}, "what": "one periodic stack of amorphous Al₀.₅Zr₀.₅O₁.₅N₀.₁₇ and 4H-SiC(0001), with two interfaces", "formula": "Al20Zr20C120H24N8O70Si120", "method": "Quenched from the melt with the learned potential PET-MAD, and partly relaxed in r²SCAN with the channel's inner planes held. The barriers use this stack's line-up, HSE06 edges for the channel, and dielectric-dependent PBE0 edges for the vibrating glass. The channel is two mirrored halves, whose backs are capped with hydrogen and face each other across a gap.", "check_against_measurements": {"summary": "Barriers for holes were compared with 18 photoemission values from three groups, mostly of simple oxides on GaN. A change of insulator within one group's values was 0.63 eV off, against 1.03 eV for predicting no change, but among the metal oxides alone it was hardly better than predicting no change. Barriers for electrons failed the same check (1.6 eV off, no better than no change), and oxynitrides, the interface's own dipole and the other properties are unchecked.", "properties": {"barrier for holes": {"bar": "missed, with an error in a change of 0.63 eV, where 0.5 was allowed and predicting no change gives 1.03", "least_change_taken_as_resolved": "0.65 eV"}}, "failed": {"barrier for electrons": "an error in a change of 1.63 eV, against a bar of 0.50 and 1.60 for predicting no change"}}, "known_limit": "Against 12 measured cases on GaN and SiC, ten of this method's conduction edges were within about 0.8 eV, as often high as low. MgO's was about 3 eV too low, and that of an oxide of Al and Ti 1.5 eV too high. So a change in the barrier for electrons between insulators was no better than predicting none.", "caveats": ["By our own rule, a cell is partly crystallised if its cations' strongest Bragg peak is over half a perfect crystal's. Glassy ones have 0.15 to 0.4 of it, and some lie between.", "The hybrid's gaps of these glasses can miss those of real films by about 2 eV either way. Silica's is 9.9 eV against a measured 8.9 (Afanas'ev and Stesmans, 2000), and MgO's barriers on GaN are 2.3 eV for holes and 0.1 for electrons, against a measured 1.2 and 2.8 (Supardan and colleagues, 2019)."], "against_photoemission": "This very pair wasn't compared. In the check's Al₂O₃ on 4H-SiC, the insulator's conduction edge over the channel's valence edge is 0.82 eV below one group's measured value, and the barrier for holes is 0.71 eV above one group's measured value. In the check's Al₂Hf₂O₇ on 4H-SiC, the insulator's conduction edge over the channel's valence edge is 0.24 eV below one group's measured value, and the barrier for holes is 1.01 eV above one group's measured value. Nitrogen moves the valence edge, and this design may miss by another amount.", "quench_ps": 13.8, "partly_crystallised": false, "strongest_bragg_peak_of_the_cations": 0.264, "barriers_ev": {"electrons": 0.424, "holes": 1.804}, "r2scan_gap_at_one_k_point_ev": 2.947, "largest_force_left_ev_angstrom": 0.063, "structure_from_learned_potential": {"lattice_angstrom": [[9.228, 5.328, 0.0], [-9.228, 5.328, 0.0], [0.0, 0.0, 45.009]], "sites_fractional": [["Si", 0.9962, 0.5009, 0.6079], ["Si", 0.165, 0.8327, 0.6105], ["Si", 0.0035, 0.0067, 0.6102], ["Si", 0.1648, 0.3377, 0.6072], ["Si", 0.337, 0.6729, 0.6106], ["Si", 0.3342, 0.1751, 0.6103], ["Si", 0.4996, 0.5069, 0.6104], ["Si", 0.6668, 0.8389, 0.6089], ["Si", 0.4999, 0.0045, 0.6106], ["Si", 0.6636, 0.3398, 0.6078], ["Si", 0.8364, 0.6711, 0.6077], ["Si", 0.8338, 0.1756, 0.6075], ["C", 0.1677, 0.6679, 0.5959], ["C", 0.3324, 0.0038, 0.5972], ["C", 0.1679, 0.1709, 0.5949], ["C", 0.3345, 0.5062, 0.5953], ["C", 0.5001, 0.8387, 0.5952], ["C", 0.4984, 0.3398, 0.5951], ["C", 0.668, 0.6717, 0.5955], ["C", 0.8348, 0.006, 0.596], ["C", 0.6639, 0.1708, 0.5949], ["C", 0.8318, 0.5033, 0.5935], ["C", 0.0023, 0.8387, 0.5954], ["C", 0.999, 0.3374, 0.5936], ["Si", 0.1673, 0.6668, 0.5535], ["Si", 0.333, 0.0006, 0.554], ["Si", 0.167, 0.1669, 0.5531], ["Si", 0.3339, 0.5016, 0.5533], ["Si", 0.4996, 0.8342, 0.5533], ["Si", 0.4994, 0.3345, 0.5531], ["Si", 0.6665, 0.6672, 0.5532], ["Si", 0.8337, 0.0009, 0.5533], ["Si", 0.6656, 0.1669, 0.5529], ["Si", 0.8329, 0.5004, 0.5523], ["Si", 0.0008, 0.8345, 0.5533], ["Si", 0.9997, 0.334, 0.5523], ["C", 0.1667, 0.5, 0.5391], ["C", 0.3333, 0.8333, 0.5391], ["C", 0.1667, 1.0, 0.5391], ["C", 0.3333, 0.3333, 0.5391], ["C", 0.5, 0.6667, 0.5391], ["C", 0.5, 0.1667, 0.5391], ["C", 0.6667, 0.5, 0.5391], ["C", 0.8333, 0.8333, 0.5391], ["C", 0.6667, 1.0, 0.5391], ["C", 0.8333, 0.3333, 0.5391], ["C", 0.0, 0.6667, 0.5391], ["C", 0.0, 0.1667, 0.5391], ["Si", 0.1667, 0.5, 0.497], ["Si", 0.3333, 0.8333, 0.497], ["Si", 0.1667, 1.0, 0.497], ["Si", 0.3333, 0.3333, 0.497], ["Si", 0.5, 0.6667, 0.497], ["Si", 0.5, 0.1667, 0.497], ["Si", 0.6667, 0.5, 0.497], ["Si", 0.8333, 0.8333, 0.497], ["Si", 0.6667, 1.0, 0.497], ["Si", 0.8333, 0.3333, 0.497], ["Si", 0.0, 0.6667, 0.497], ["Si", 0.0, 0.1667, 0.497], ["C", 0.1667, 0.6667, 0.483], ["C", 0.3333, 0.0, 0.483], ["C", 0.1667, 0.1667, 0.483], ["C", 0.3333, 0.5, 0.483], ["C", 0.5, 0.8333, 0.483], ["C", 0.5, 0.3333, 0.483], ["C", 0.6667, 0.6667, 0.483], ["C", 0.8333, 0.0, 0.483], ["C", 0.6667, 0.1667, 0.483], ["C", 0.8333, 0.5, 0.483], ["C", 0.0, 0.8333, 0.483], ["C", 0.0, 0.3333, 0.483], ["Si", 0.1667, 0.6667, 0.441], ["Si", 0.3333, 0.0, 0.441], ["Si", 0.1667, 0.1667, 0.441], ["Si", 0.3333, 0.5, 0.441], ["Si", 0.5, 0.8333, 0.441], ["Si", 0.5, 0.3333, 0.441], ["Si", 0.6667, 0.6667, 0.441], ["Si", 0.8333, 0.0, 0.441], ["Si", 0.6667, 0.1667, 0.441], ["Si", 0.8333, 0.5, 0.441], ["Si", 0.0, 0.8333, 0.441], ["Si", 0.0, 0.3333, 0.441], ["C", 1.0, 0.5, 0.4272], ["C", 0.1667, 0.8333, 0.4272], ["C", 0.0, 0.0, 0.4272], ["C", 0.1667, 0.3333, 0.4272], ["C", 0.3333, 0.6667, 0.4272], ["C", 0.3333, 0.1667, 0.4272], ["C", 0.5, 0.5, 0.4272], ["C", 0.6667, 0.8333, 0.4272], ["C", 0.5, 1.0, 0.4272], ["C", 0.6667, 0.3333, 0.4272], ["C", 0.8333, 0.6667, 0.4272], ["C", 0.8333, 0.1667, 0.4272], ["Si", 1.0, 0.5, 0.3851], ["Si", 0.1667, 0.8333, 0.3851], ["Si", 0.0, 0.0, 0.3851], ["Si", 0.1667, 0.3333, 0.3851], ["Si", 0.3333, 0.6667, 0.3851], ["Si", 0.3333, 0.1667, 0.3851], ["Si", 0.5, 0.5, 0.3851], ["Si", 0.6667, 0.8333, 0.3851], ["Si", 0.5, 1.0, 0.3851], ["Si", 0.6667, 0.3333, 0.3851], ["Si", 0.8333, 0.6667, 0.3851], ["Si", 0.8333, 0.1667, 0.3851], ["C", 0.1667, 0.6667, 0.3711], ["C", 0.3333, 0.0, 0.3711], ["C", 0.1667, 0.1667, 0.3711], ["C", 0.3333, 0.5, 0.3711], ["C", 0.5, 0.8333, 0.3711], ["C", 0.5, 0.3333, 0.3711], ["C", 0.6667, 0.6667, 0.3711], ["C", 0.8333, 0.0, 0.3711], ["C", 0.6667, 0.1667, 0.3711], ["C", 0.8333, 0.5, 0.3711], ["C", 0.0, 0.8333, 0.3711], ["C", 0.0, 0.3333, 0.3711], ["H", 0.1667, 0.6667, 0.3473], ["H", 0.3333, 0.0, 0.3473], ["H", 0.1667, 0.1667, 0.3473], ["H", 0.3333, 0.5, 0.3473], ["H", 0.5, 0.8333, 0.3473], ["H", 0.5, 0.3333, 0.3473], ["H", 0.6667, 0.6667, 0.3473], ["H", 0.8333, 0.0, 0.3473], ["H", 0.6667, 0.1667, 0.3473], ["H", 0.8333, 0.5, 0.3473], ["H", 0.0, 0.8333, 0.3473], ["H", 0.0, 0.3333, 0.3473], ["Si", 0.9998, 0.507, 0.9988], ["Si", 0.1763, 0.8396, 0.9972], ["Si", 0.003, 0.0027, 0.9971], ["Si", 0.1635, 0.3306, 0.0008], ["Si", 0.3328, 0.6568, 0.9987], ["Si", 0.3389, 0.1679, 0.9992], ["Si", 0.5012, 0.4966, 0.002], ["Si", 0.6637, 0.831, 0.998], ["Si", 0.502, 0.9973, 0.0018], ["Si", 0.6659, 0.331, 0.0011], ["Si", 0.8334, 0.6709, 0.9998], ["Si", 0.8318, 0.1667, 0.0011], ["C", 0.1707, 0.6687, 0.0125], ["C", 0.3372, 0.002, 0.0142], ["C", 0.1682, 0.1656, 0.0126], ["C", 0.3317, 0.4945, 0.0147], ["C", 0.4979, 0.8273, 0.0132], ["C", 0.5011, 0.3314, 0.0149], ["C", 0.6667, 0.6689, 0.0139], ["C", 0.8335, 0.9981, 0.0126], ["C", 0.667, 0.1654, 0.015], ["C", 0.8326, 0.5024, 0.0138], ["C", 0.0046, 0.837, 0.0117], ["C", 0.9982, 0.3357, 0.0137], ["Si", 0.1677, 0.6674, 0.055], ["Si", 0.3336, 0.0001, 0.0558], ["Si", 0.1668, 0.166, 0.0554], ["Si", 0.3326, 0.4991, 0.0563], ["Si", 0.4992, 0.8316, 0.0557], ["Si", 0.4999, 0.3326, 0.0564], ["Si", 0.667, 0.6678, 0.0559], ["Si", 0.8334, 0.999, 0.0553], ["Si", 0.6668, 0.1667, 0.0565], ["Si", 0.8335, 0.5008, 0.0557], ["Si", 0.0012, 0.8345, 0.0548], ["Si", 0.9996, 0.3342, 0.0558], ["C", 0.1667, 0.5, 0.0698], ["C", 0.3333, 0.8333, 0.0698], ["C", 0.1667, 1.0, 0.0698], ["C", 0.3333, 0.3333, 0.0698], ["C", 0.5, 0.6667, 0.0698], ["C", 0.5, 0.1667, 0.0698], ["C", 0.6667, 0.5, 0.0698], ["C", 0.8333, 0.8333, 0.0698], ["C", 0.6667, 1.0, 0.0698], ["C", 0.8333, 0.3333, 0.0698], ["C", 0.0, 0.6667, 0.0698], ["C", 0.0, 0.1667, 0.0698], ["Si", 0.1667, 0.5, 0.1119], ["Si", 0.3333, 0.8333, 0.1119], ["Si", 0.1667, 1.0, 0.1119], ["Si", 0.3333, 0.3333, 0.1119], ["Si", 0.5, 0.6667, 0.1119], ["Si", 0.5, 0.1667, 0.1119], ["Si", 0.6667, 0.5, 0.1119], ["Si", 0.8333, 0.8333, 0.1119], ["Si", 0.6667, 1.0, 0.1119], ["Si", 0.8333, 0.3333, 0.1119], ["Si", 0.0, 0.6667, 0.1119], ["Si", 0.0, 0.1667, 0.1119], ["C", 0.1667, 0.6667, 0.1259], ["C", 0.3333, 0.0, 0.1259], ["C", 0.1667, 0.1667, 0.1259], ["C", 0.3333, 0.5, 0.1259], ["C", 0.5, 0.8333, 0.1259], ["C", 0.5, 0.3333, 0.1259], ["C", 0.6667, 0.6667, 0.1259], ["C", 0.8333, 0.0, 0.1259], ["C", 0.6667, 0.1667, 0.1259], ["C", 0.8333, 0.5, 0.1259], ["C", 0.0, 0.8333, 0.1259], ["C", 0.0, 0.3333, 0.1259], ["Si", 0.1667, 0.6667, 0.1678], ["Si", 0.3333, 0.0, 0.1678], ["Si", 0.1667, 0.1667, 0.1678], ["Si", 0.3333, 0.5, 0.1678], ["Si", 0.5, 0.8333, 0.1678], ["Si", 0.5, 0.3333, 0.1678], ["Si", 0.6667, 0.6667, 0.1678], ["Si", 0.8333, 0.0, 0.1678], ["Si", 0.6667, 0.1667, 0.1678], ["Si", 0.8333, 0.5, 0.1678], ["Si", 0.0, 0.8333, 0.1678], ["Si", 0.0, 0.3333, 0.1678], ["C", 1.0, 0.5, 0.1817], ["C", 0.1667, 0.8333, 0.1817], ["C", 0.0, 0.0, 0.1817], ["C", 0.1667, 0.3333, 0.1817], ["C", 0.3333, 0.6667, 0.1817], ["C", 0.3333, 0.1667, 0.1817], ["C", 0.5, 0.5, 0.1817], ["C", 0.6667, 0.8333, 0.1817], ["C", 0.5, 1.0, 0.1817], ["C", 0.6667, 0.3333, 0.1817], ["C", 0.8333, 0.6667, 0.1817], ["C", 0.8333, 0.1667, 0.1817], ["Si", 1.0, 0.5, 0.2238], ["Si", 0.1667, 0.8333, 0.2238], ["Si", 0.0, 0.0, 0.2238], ["Si", 0.1667, 0.3333, 0.2238], ["Si", 0.3333, 0.6667, 0.2238], ["Si", 0.3333, 0.1667, 0.2238], ["Si", 0.5, 0.5, 0.2238], ["Si", 0.6667, 0.8333, 0.2238], ["Si", 0.5, 1.0, 0.2238], ["Si", 0.6667, 0.3333, 0.2238], ["Si", 0.8333, 0.6667, 0.2238], ["Si", 0.8333, 0.1667, 0.2238], ["C", 0.1667, 0.6667, 0.2378], ["C", 0.3333, 0.0, 0.2378], ["C", 0.1667, 0.1667, 0.2378], ["C", 0.3333, 0.5, 0.2378], ["C", 0.5, 0.8333, 0.2378], ["C", 0.5, 0.3333, 0.2378], ["C", 0.6667, 0.6667, 0.2378], ["C", 0.8333, 0.0, 0.2378], ["C", 0.6667, 0.1667, 0.2378], ["C", 0.8333, 0.5, 0.2378], ["C", 0.0, 0.8333, 0.2378], ["C", 0.0, 0.3333, 0.2378], ["H", 0.1667, 0.6667, 0.2616], ["H", 0.3333, 0.0, 0.2616], ["H", 0.1667, 0.1667, 0.2616], ["H", 0.3333, 0.5, 0.2616], ["H", 0.5, 0.8333, 0.2616], ["H", 0.5, 0.3333, 0.2616], ["H", 0.6667, 0.6667, 0.2616], ["H", 0.8333, 0.0, 0.2616], ["H", 0.6667, 0.1667, 0.2616], ["H", 0.8333, 0.5, 0.2616], ["H", 0.0, 0.8333, 0.2616], ["H", 0.0, 0.3333, 0.2616], ["O", 0.0023, 0.0288, 0.7979], ["O", 0.6892, 0.794, 0.8123], ["Al", 0.5179, 0.6927, 0.67], ["O", 0.0287, 0.3321, 0.9181], ["Zr", 0.3889, 0.0365, 0.9366], ["O", 0.6581, 0.8423, 0.6454], ["O", 0.8814, 0.5941, 0.8435], ["Al", 0.0273, 0.9414, 0.7652], ["O", 0.7113, 0.9941, 0.7608], ["O", 0.4772, 0.999, 0.79], ["Zr", 0.9305, 0.8889, 0.9159], ["N", 0.6971, 0.2081, 0.6947], ["O", 0.5904, 0.0567, 0.9142], ["O", 0.0397, 0.0645, 0.7372], ["Zr", 0.7231, 0.8526, 0.7296], ["O", 0.5341, 0.8487, 0.6954], ["O", 0.6354, 0.504, 0.7911], ["O", 0.6634, 0.6997, 0.6956], ["N", 0.2067, 0.8652, 0.9598], ["Al", 0.1232, 0.46, 0.7898], ["Al", 0.6654, 0.6728, 0.7818], ["O", 0.0952, 0.0039, 0.8913], ["O", 0.3796, 0.4292, 0.9044], ["Zr", 0.807, 0.496, 0.9408], ["Zr", 0.3153, 0.7945, 0.6859], ["O", 0.9879, 0.8095, 0.6935], ["Al", 0.5022, 0.3781, 0.8903], ["O", 0.9393, 0.4248, 0.8105], ["O", 0.1142, 0.6291, 0.688], ["Zr", 0.6915, 0.0325, 0.6739], ["O", 0.9591, 0.703, 0.913], ["O", 0.4923, 0.726, 0.896], ["O", 0.4194, 0.7213, 0.8391], ["O", 0.2861, 0.7005, 0.7296], ["Al", 0.812, 0.9608, 0.7923], ["O", 0.8245, 0.1552, 0.964], ["O", 0.6495, 0.5161, 0.9135], ["Al", 0.9959, 0.6753, 0.6689], ["O", 0.4304, 0.9646, 0.8555], ["N", 0.2075, 0.442, 0.7554], ["Zr", 0.3479, 0.8305, 0.8159], ["O", 0.847, 0.665, 0.6442], ["O", 0.6493, 0.8329, 0.9606], ["O", 0.2719, 0.2336, 0.7726], ["Al", 0.1398, 0.4795, 0.9446], ["O", 0.177, 0.8092, 0.8413], ["Al", 0.9787, 0.1762, 0.942], ["O", 0.3571, 0.1681, 0.9629], ["O", 0.1019, 0.3198, 0.7037], ["Zr", 0.0887, 0.4882, 0.7206], ["O", 0.8275, 0.1962, 0.644], ["Zr", 0.2625, 0.0197, 0.8659], ["Zr", 0.624, 0.7677, 0.8577], ["Al", 0.7925, 0.5833, 0.8801], ["O", 0.5219, 0.0008, 0.9652], ["O", 0.197, 0.6227, 0.9183], ["O", 0.1563, 0.3385, 0.6429], ["Zr", 0.7062, 0.3363, 0.7289], ["O", 0.7999, 0.1143, 0.8082], ["O", 0.3446, 0.197, 0.6467], ["Al", 0.6788, 0.0024, 0.942], ["O", 0.7871, 0.759, 0.8818], ["N", 0.5009, 0.52, 0.6489], ["O", 0.8262, 0.6733, 0.9634], ["Zr", 0.4862, 0.5896, 0.9311], ["N", 0.8308, 0.8113, 0.7623], ["O", 0.8737, 0.2484, 0.8644], ["O", 0.1929, 0.9435, 0.7702], ["O", 0.2616, 0.8768, 0.9031], ["Al", 0.0514, 0.6073, 0.8339], ["O", 0.3791, 0.5578, 0.699], ["Al", 0.8133, 0.3487, 0.6641], ["O", 0.6162, 0.469, 0.8584], ["Zr", 0.2989, 0.7191, 0.8797], ["O", 0.8383, 0.9984, 0.6963], ["O", 0.6679, 0.3272, 0.9647], ["O", 0.6639, 0.3481, 0.6447], ["O", 0.5668, 0.3861, 0.7044], ["O", 0.0046, 0.0236, 0.9597], ["Al", 0.3731, 0.6007, 0.7383], ["O", 0.3024, 0.9636, 0.6949], ["Al", 0.1794, 0.2562, 0.7367], ["O", 0.9138, 0.4262, 0.7439], ["Al", 0.667, 0.1065, 0.7831], ["N", 0.2647, 0.2036, 0.7025], ["O", 0.9688, 0.4889, 0.6438], ["Al", 0.1251, 0.7333, 0.9308], ["N", 0.0024, 0.5217, 0.9604], ["Zr", 0.7195, 0.4235, 0.8189], ["O", 0.266, 0.138, 0.8308], ["O", 0.1804, 0.6398, 0.801], ["Al", 0.1684, 0.1885, 0.8066], ["Al", 0.9789, 0.403, 0.8874], ["O", 0.1537, 0.8068, 0.6464], ["O", 0.3279, 0.6144, 0.9623], ["Zr", 0.6417, 0.1157, 0.8709], ["Zr", 0.6784, 0.545, 0.6751], ["O", 0.3597, 0.688, 0.6476], ["O", 0.0142, 0.0157, 0.6461], ["N", 0.1182, 0.5431, 0.8639], ["O", 0.8389, 0.0218, 0.9196], ["Zr", 0.0436, 0.0091, 0.6902], ["O", 0.6904, 0.9657, 0.86], ["O", 0.8303, 0.4348, 0.8974], ["O", 0.1056, 0.3133, 0.814], ["O", 0.4794, 0.1577, 0.7337], ["O", 0.8399, 0.4988, 0.6896], ["Zr", 0.3824, 0.1199, 0.771], ["Zr", 0.2917, 0.3688, 0.675], ["O", 0.5422, 0.6785, 0.7552], ["O", 0.4283, 0.1835, 0.8927], ["O", 0.1381, 0.3239, 0.964], ["O", 0.5065, 0.0077, 0.6475], ["Zr", 0.4339, 0.1667, 0.6865], ["Al", 0.9287, 0.2679, 0.8278], ["O", 0.6282, 0.2311, 0.8365], ["O", 0.5046, 0.4944, 0.9663], ["O", 0.6656, 0.2682, 0.7757]]}, "structure_after_r2scan": {"lattice_angstrom": [[9.228, 5.328, 0.0], [-9.228, 5.328, 0.0], [0.0, 0.0, 45.009]], "sites_fractional": [["Si", 0.9953, 0.4981, 0.6078], ["Si", 0.1639, 0.8289, 0.6107], ["Si", 0.0027, 0.0035, 0.6101], ["Si", 0.1643, 0.3352, 0.6074], ["Si", 0.336, 0.6696, 0.6104], ["Si", 0.3335, 0.1718, 0.6101], ["Si", 0.4988, 0.503, 0.6101], ["Si", 0.6657, 0.8353, 0.6088], ["Si", 0.4992, 0.0022, 0.6106], ["Si", 0.6632, 0.3364, 0.6075], ["Si", 0.8354, 0.668, 0.6077], ["Si", 0.8333, 0.1724, 0.6075], ["C", 0.1669, 0.6653, 0.5959], ["C", 0.3312, 0.0008, 0.5974], ["C", 0.1672, 0.1686, 0.595], ["C", 0.3336, 0.5033, 0.5953], ["C", 0.4995, 0.8364, 0.5953], ["C", 0.4979, 0.3363, 0.595], ["C", 0.6673, 0.6689, 0.5955], ["C", 0.834, 0.003, 0.5961], ["C", 0.6639, 0.1683, 0.5949], ["C", 0.8312, 0.5008, 0.5935], ["C", 0.0015, 0.8357, 0.5955], ["C", 0.9987, 0.3349, 0.5938], ["Si", 0.1671, 0.6662, 0.5535], ["Si", 0.3327, 0.9999, 0.554], ["Si", 0.167, 0.1666, 0.5531], ["Si", 0.3337, 0.501, 0.5532], ["Si", 0.4995, 0.8338, 0.5533], ["Si", 0.4993, 0.334, 0.5531], ["Si", 0.6665, 0.6667, 0.5532], ["Si", 0.8336, 0.0004, 0.5534], ["Si", 0.6656, 0.1665, 0.5529], ["Si", 0.8328, 0.5, 0.5523], ["Si", 0.0007, 0.834, 0.5533], ["Si", 0.9997, 0.3337, 0.5524], ["C", 0.1667, 0.5, 0.5391], ["C", 0.3333, 0.8333, 0.5391], ["C", 0.1667, 1.0, 0.5391], ["C", 0.3333, 0.3333, 0.5391], ["C", 0.5, 0.6667, 0.5391], ["C", 0.5, 0.1667, 0.5391], ["C", 0.6667, 0.5, 0.5391], ["C", 0.8333, 0.8333, 0.5391], ["C", 0.6667, 1.0, 0.5391], ["C", 0.8333, 0.3333, 0.5391], ["C", 0.0, 0.6667, 0.5391], ["C", 0.0, 0.1667, 0.5391], ["Si", 0.1667, 0.5, 0.497], ["Si", 0.3333, 0.8333, 0.497], ["Si", 0.1667, 1.0, 0.497], ["Si", 0.3333, 0.3333, 0.497], ["Si", 0.5, 0.6667, 0.497], ["Si", 0.5, 0.1667, 0.497], ["Si", 0.6667, 0.5, 0.497], ["Si", 0.8333, 0.8333, 0.497], ["Si", 0.6667, 1.0, 0.497], ["Si", 0.8333, 0.3333, 0.497], ["Si", 0.0, 0.6667, 0.497], ["Si", 0.0, 0.1667, 0.497], ["C", 0.1667, 0.6667, 0.483], ["C", 0.3333, 0.0, 0.483], ["C", 0.1667, 0.1667, 0.483], ["C", 0.3333, 0.5, 0.483], ["C", 0.5, 0.8333, 0.483], ["C", 0.5, 0.3333, 0.483], ["C", 0.6667, 0.6667, 0.483], ["C", 0.8333, 0.0, 0.483], ["C", 0.6667, 0.1667, 0.483], ["C", 0.8333, 0.5, 0.483], ["C", 0.0, 0.8333, 0.483], ["C", 0.0, 0.3333, 0.483], ["Si", 0.1667, 0.6667, 0.441], ["Si", 0.3333, 0.0, 0.441], ["Si", 0.1667, 0.1667, 0.441], ["Si", 0.3333, 0.5, 0.441], ["Si", 0.5, 0.8333, 0.441], ["Si", 0.5, 0.3333, 0.441], ["Si", 0.6667, 0.6667, 0.441], ["Si", 0.8333, 0.0, 0.441], ["Si", 0.6667, 0.1667, 0.441], ["Si", 0.8333, 0.5, 0.441], ["Si", 0.0, 0.8333, 0.441], ["Si", 0.0, 0.3333, 0.441], ["C", 1.0, 0.5, 0.4272], ["C", 0.1667, 0.8333, 0.4272], ["C", 0.0, 0.0, 0.4272], ["C", 0.1667, 0.3333, 0.4272], ["C", 0.3333, 0.6667, 0.4272], ["C", 0.3333, 0.1667, 0.4272], ["C", 0.5, 0.5, 0.4272], ["C", 0.6667, 0.8333, 0.4272], ["C", 0.5, 1.0, 0.4272], ["C", 0.6667, 0.3333, 0.4272], ["C", 0.8333, 0.6667, 0.4272], ["C", 0.8333, 0.1667, 0.4272], ["Si", 1.0, 0.5, 0.3851], ["Si", 0.1667, 0.8333, 0.3851], ["Si", 0.0, 0.0, 0.3851], ["Si", 0.1667, 0.3333, 0.3851], ["Si", 0.3333, 0.6667, 0.3851], ["Si", 0.3333, 0.1667, 0.3851], ["Si", 0.5, 0.5, 0.3851], ["Si", 0.6667, 0.8333, 0.3851], ["Si", 0.5, 1.0, 0.3851], ["Si", 0.6667, 0.3333, 0.3851], ["Si", 0.8333, 0.6667, 0.3851], ["Si", 0.8333, 0.1667, 0.3851], ["C", 0.1667, 0.6667, 0.3711], ["C", 0.3333, 0.0, 0.3711], ["C", 0.1667, 0.1667, 0.3711], ["C", 0.3333, 0.5, 0.3711], ["C", 0.5, 0.8333, 0.3711], ["C", 0.5, 0.3333, 0.3711], ["C", 0.6667, 0.6667, 0.3711], ["C", 0.8333, 0.0, 0.3711], ["C", 0.6667, 0.1667, 0.3711], ["C", 0.8333, 0.5, 0.3711], ["C", 0.0, 0.8333, 0.3711], ["C", 0.0, 0.3333, 0.3711], ["H", 0.1667, 0.6667, 0.3473], ["H", 0.3333, 0.0, 0.3473], ["H", 0.1667, 0.1667, 0.3473], ["H", 0.3333, 0.5, 0.3473], ["H", 0.5, 0.8333, 0.3473], ["H", 0.5, 0.3333, 0.3473], ["H", 0.6667, 0.6667, 0.3473], ["H", 0.8333, 0.0, 0.3473], ["H", 0.6667, 0.1667, 0.3473], ["H", 0.8333, 0.5, 0.3473], ["H", 0.0, 0.8333, 0.3473], ["H", 0.0, 0.3333, 0.3473], ["Si", 0.9998, 0.5049, 0.9987], ["Si", 0.1753, 0.8367, 0.9973], ["Si", 0.0022, 0.0002, 0.9976], ["Si", 0.1634, 0.3282, 0.001], ["Si", 0.3322, 0.6548, 0.999], ["Si", 0.3383, 0.1656, 0.9993], ["Si", 0.5013, 0.4951, 0.0019], ["Si", 0.6627, 0.829, 0.9984], ["Si", 0.5014, 0.9958, 0.0018], ["Si", 0.6654, 0.329, 0.0011], ["Si", 0.8327, 0.6693, 0.9995], ["Si", 0.8313, 0.1642, 0.0012], ["C", 0.1701, 0.6666, 0.0127], ["C", 0.3364, 0.9998, 0.0142], ["C", 0.168, 0.1637, 0.0128], ["C", 0.3319, 0.4927, 0.0147], ["C", 0.4971, 0.826, 0.0134], ["C", 0.5007, 0.3297, 0.0148], ["C", 0.6666, 0.6673, 0.0139], ["C", 0.833, 0.9963, 0.0128], ["C", 0.6669, 0.1638, 0.0149], ["C", 0.8323, 0.5009, 0.0135], ["C", 0.0037, 0.8346, 0.0118], ["C", 0.9979, 0.3337, 0.0136], ["Si", 0.1676, 0.667, 0.0551], ["Si", 0.3335, 0.9998, 0.0558], ["Si", 0.1669, 0.1657, 0.0554], ["Si", 0.3326, 0.4986, 0.0562], ["Si", 0.4989, 0.8312, 0.0557], ["Si", 0.4998, 0.3322, 0.0563], ["Si", 0.667, 0.6675, 0.0558], ["Si", 0.8332, 0.9985, 0.0554], ["Si", 0.6667, 0.1664, 0.0564], ["Si", 0.8334, 0.5005, 0.0557], ["Si", 0.001, 0.8339, 0.0549], ["Si", 0.9993, 0.3338, 0.0558], ["C", 0.1667, 0.5, 0.0698], ["C", 0.3333, 0.8333, 0.0698], ["C", 0.1667, 1.0, 0.0698], ["C", 0.3333, 0.3333, 0.0698], ["C", 0.5, 0.6667, 0.0698], ["C", 0.5, 0.1667, 0.0698], ["C", 0.6667, 0.5, 0.0698], ["C", 0.8333, 0.8333, 0.0698], ["C", 0.6667, 1.0, 0.0698], ["C", 0.8333, 0.3333, 0.0698], ["C", 0.0, 0.6667, 0.0698], ["C", 0.0, 0.1667, 0.0698], ["Si", 0.1667, 0.5, 0.1119], ["Si", 0.3333, 0.8333, 0.1119], ["Si", 0.1667, 1.0, 0.1119], ["Si", 0.3333, 0.3333, 0.1119], ["Si", 0.5, 0.6667, 0.1119], ["Si", 0.5, 0.1667, 0.1119], ["Si", 0.6667, 0.5, 0.1119], ["Si", 0.8333, 0.8333, 0.1119], ["Si", 0.6667, 1.0, 0.1119], ["Si", 0.8333, 0.3333, 0.1119], ["Si", 0.0, 0.6667, 0.1119], ["Si", 0.0, 0.1667, 0.1119], ["C", 0.1667, 0.6667, 0.1259], ["C", 0.3333, 0.0, 0.1259], ["C", 0.1667, 0.1667, 0.1259], ["C", 0.3333, 0.5, 0.1259], ["C", 0.5, 0.8333, 0.1259], ["C", 0.5, 0.3333, 0.1259], ["C", 0.6667, 0.6667, 0.1259], ["C", 0.8333, 0.0, 0.1259], ["C", 0.6667, 0.1667, 0.1259], ["C", 0.8333, 0.5, 0.1259], ["C", 0.0, 0.8333, 0.1259], ["C", 0.0, 0.3333, 0.1259], ["Si", 0.1667, 0.6667, 0.1678], ["Si", 0.3333, 0.0, 0.1678], ["Si", 0.1667, 0.1667, 0.1678], ["Si", 0.3333, 0.5, 0.1678], ["Si", 0.5, 0.8333, 0.1678], ["Si", 0.5, 0.3333, 0.1678], ["Si", 0.6667, 0.6667, 0.1678], ["Si", 0.8333, 0.0, 0.1678], ["Si", 0.6667, 0.1667, 0.1678], ["Si", 0.8333, 0.5, 0.1678], ["Si", 0.0, 0.8333, 0.1678], ["Si", 0.0, 0.3333, 0.1678], ["C", 1.0, 0.5, 0.1817], ["C", 0.1667, 0.8333, 0.1817], ["C", 0.0, 0.0, 0.1817], ["C", 0.1667, 0.3333, 0.1817], ["C", 0.3333, 0.6667, 0.1817], ["C", 0.3333, 0.1667, 0.1817], ["C", 0.5, 0.5, 0.1817], ["C", 0.6667, 0.8333, 0.1817], ["C", 0.5, 1.0, 0.1817], ["C", 0.6667, 0.3333, 0.1817], ["C", 0.8333, 0.6667, 0.1817], ["C", 0.8333, 0.1667, 0.1817], ["Si", 1.0, 0.5, 0.2238], ["Si", 0.1667, 0.8333, 0.2238], ["Si", 0.0, 0.0, 0.2238], ["Si", 0.1667, 0.3333, 0.2238], ["Si", 0.3333, 0.6667, 0.2238], ["Si", 0.3333, 0.1667, 0.2238], ["Si", 0.5, 0.5, 0.2238], ["Si", 0.6667, 0.8333, 0.2238], ["Si", 0.5, 1.0, 0.2238], ["Si", 0.6667, 0.3333, 0.2238], ["Si", 0.8333, 0.6667, 0.2238], ["Si", 0.8333, 0.1667, 0.2238], ["C", 0.1667, 0.6667, 0.2378], ["C", 0.3333, 0.0, 0.2378], ["C", 0.1667, 0.1667, 0.2378], ["C", 0.3333, 0.5, 0.2378], ["C", 0.5, 0.8333, 0.2378], ["C", 0.5, 0.3333, 0.2378], ["C", 0.6667, 0.6667, 0.2378], ["C", 0.8333, 0.0, 0.2378], ["C", 0.6667, 0.1667, 0.2378], ["C", 0.8333, 0.5, 0.2378], ["C", 0.0, 0.8333, 0.2378], ["C", 0.0, 0.3333, 0.2378], ["H", 0.1667, 0.6667, 0.2616], ["H", 0.3333, 0.0, 0.2616], ["H", 0.1667, 0.1667, 0.2616], ["H", 0.3333, 0.5, 0.2616], ["H", 0.5, 0.8333, 0.2616], ["H", 0.5, 0.3333, 0.2616], ["H", 0.6667, 0.6667, 0.2616], ["H", 0.8333, 0.0, 0.2616], ["H", 0.6667, 0.1667, 0.2616], ["H", 0.8333, 0.5, 0.2616], ["H", 0.0, 0.8333, 0.2616], ["H", 0.0, 0.3333, 0.2616], ["O", 0.9978, 0.0132, 0.7972], ["O", 0.6862, 0.7793, 0.812], ["Al", 0.516, 0.6833, 0.6697], ["O", 0.0246, 0.3216, 0.9183], ["Zr", 0.3849, 0.0291, 0.9368], ["O", 0.6559, 0.8353, 0.6454], ["O", 0.8777, 0.5787, 0.8433], ["Al", 0.0229, 0.9252, 0.7646], ["O", 0.7082, 0.98, 0.7609], ["O", 0.4727, 0.9844, 0.7896], ["Zr", 0.926, 0.8743, 0.9173], ["N", 0.6945, 0.1983, 0.6945], ["O", 0.5893, 0.0473, 0.914], ["O", 0.0363, 0.0512, 0.7371], ["Zr", 0.7204, 0.8398, 0.7293], ["O", 0.5315, 0.8382, 0.6952], ["O", 0.6328, 0.49, 0.791], ["O", 0.6604, 0.6883, 0.6955], ["N", 0.2049, 0.8586, 0.9598], ["Al", 0.1177, 0.4438, 0.7893], ["Al", 0.6616, 0.6579, 0.7815], ["O", 0.0939, 0.9897, 0.8931], ["O", 0.3771, 0.4185, 0.9056], ["Zr", 0.8054, 0.4908, 0.9406], ["Zr", 0.3116, 0.7811, 0.6862], ["O", 0.9849, 0.7982, 0.6936], ["Al", 0.4994, 0.3675, 0.891], ["O", 0.9343, 0.4086, 0.8104], ["O", 0.1106, 0.617, 0.6884], ["Zr", 0.6901, 0.0233, 0.6736], ["O", 0.9596, 0.6926, 0.9132], ["O", 0.4881, 0.7124, 0.8953], ["O", 0.4166, 0.7079, 0.8386], ["O", 0.2829, 0.6855, 0.7297], ["Al", 0.8078, 0.9457, 0.7921], ["O", 0.8237, 0.1499, 0.964], ["O", 0.6484, 0.5044, 0.9134], ["Al", 0.9939, 0.664, 0.6685], ["O", 0.4265, 0.9499, 0.8553], ["N", 0.2047, 0.4261, 0.755], ["Zr", 0.3438, 0.8153, 0.8156], ["O", 0.8447, 0.6583, 0.6443], ["O", 0.647, 0.8293, 0.961], ["O", 0.2685, 0.2164, 0.7725], ["Al", 0.1341, 0.4695, 0.9446], ["O", 0.1746, 0.7913, 0.8419], ["Al", 0.9772, 0.1664, 0.9422], ["O", 0.3553, 0.1617, 0.963], ["O", 0.1004, 0.3054, 0.7035], ["Zr", 0.0856, 0.4727, 0.7204], ["O", 0.8264, 0.1898, 0.6443], ["Zr", 0.258, 0.0055, 0.8666], ["Zr", 0.6212, 0.752, 0.8574], ["Al", 0.7891, 0.5704, 0.8799], ["O", 0.52, 0.9976, 0.9652], ["O", 0.198, 0.6121, 0.9182], ["O", 0.1563, 0.3352, 0.6432], ["Zr", 0.7029, 0.3254, 0.7289], ["O", 0.7951, 0.0982, 0.8085], ["O", 0.3439, 0.1926, 0.6468], ["Al", 0.6784, 0.9971, 0.9421], ["O", 0.7848, 0.7461, 0.8822], ["N", 0.5001, 0.5132, 0.6487], ["O", 0.8276, 0.6723, 0.9629], ["Zr", 0.4748, 0.5818, 0.9319], ["N", 0.8266, 0.7955, 0.7619], ["O", 0.8697, 0.2343, 0.8644], ["O", 0.1878, 0.9255, 0.7696], ["O", 0.261, 0.8646, 0.9031], ["Al", 0.0473, 0.5909, 0.8336], ["O", 0.3778, 0.5464, 0.6987], ["Al", 0.8112, 0.3407, 0.6638], ["O", 0.6123, 0.4557, 0.8587], ["Zr", 0.2937, 0.7057, 0.8791], ["O", 0.8347, 0.9879, 0.6965], ["O", 0.6683, 0.3239, 0.9648], ["O", 0.6627, 0.342, 0.6446], ["O", 0.5631, 0.3749, 0.7037], ["O", 0.0037, 0.0186, 0.9603], ["Al", 0.3704, 0.5862, 0.738], ["O", 0.3046, 0.9525, 0.6955], ["Al", 0.1779, 0.2418, 0.7362], ["O", 0.9113, 0.4089, 0.7437], ["Al", 0.6632, 0.0919, 0.7832], ["N", 0.2625, 0.1897, 0.7022], ["O", 0.9661, 0.4849, 0.6438], ["Al", 0.1241, 0.7211, 0.9314], ["N", 0.0043, 0.5209, 0.9603], ["Zr", 0.7152, 0.4077, 0.8188], ["O", 0.2555, 0.1193, 0.8314], ["O", 0.175, 0.6235, 0.8007], ["Al", 0.1634, 0.1715, 0.8063], ["Al", 0.9743, 0.3892, 0.8872], ["O", 0.1515, 0.7996, 0.6466], ["O", 0.3266, 0.6104, 0.9627], ["Zr", 0.6378, 0.0981, 0.8706], ["Zr", 0.6764, 0.535, 0.6746], ["O", 0.3585, 0.682, 0.6476], ["O", 0.013, 0.0098, 0.6461], ["N", 0.1146, 0.5274, 0.8636], ["O", 0.8372, 0.0117, 0.9199], ["Zr", 0.04, 0.9978, 0.6899], ["O", 0.6887, 0.9499, 0.8601], ["O", 0.8305, 0.4259, 0.8976], ["O", 0.1002, 0.2966, 0.8134], ["O", 0.4786, 0.1476, 0.7331], ["O", 0.8373, 0.4891, 0.6897], ["Zr", 0.3778, 0.1022, 0.77], ["Zr", 0.2911, 0.3559, 0.6746], ["O", 0.539, 0.6648, 0.755], ["O", 0.4236, 0.1719, 0.893], ["O", 0.1373, 0.3191, 0.9642], ["O", 0.5061, 0.0071, 0.6477], ["Zr", 0.4351, 0.1544, 0.6856], ["Al", 0.9246, 0.2525, 0.8278], ["O", 0.6254, 0.2172, 0.8369], ["O", 0.5078, 0.4923, 0.9662], ["O", 0.6615, 0.2533, 0.7756]]}, "definitions": "The barrier for holes is the channel's valence edge less the insulator's, and that for electrons is the insulator's conduction edge less the channel's. By our own rule, the glass's valence edge passes over one filled level for every 20 anions, which in oxides usually puts it 0.2 to 0.7 eV under the highest, and with nitrogen can put it further. Its conduction edge passes over up to as many empty levels that are spread over fewer than ten atoms.", "run_times": ["r²SCAN and HSE06 on the channel's crystal (8 atoms): 8 s on 16 vCPUs (Intel Xeon).", "melt, quench and vibrations of the glass with PET-MAD, 6 runs (112 atoms): 887 to 1,583 s each on 4 vCPUs (AMD EPYC, Intel Xeon).", "r²SCAN relaxation of the glass in the DFT code, 6 runs (112 atoms): 114 to 957 s each on 16 vCPUs (AMD EPYC).", "levels of the glass in the DFT code, once with HSE06 and twice with dielectric-dependent PBE0, 6 runs (112 atoms): 192 to 459 s each on 16 vCPUs (AMD EPYC, Intel Xeon).", "melt and quench of the insulator on the channel with PET-MAD, 10 runs (286 atoms): 1,195 to 3,772 s each on 16 vCPUs (AMD EPYC).", "r²SCAN relaxation of the stack in the DFT code, 10 runs (382 atoms): 178 to 679 s each on 16 vCPUs (AMD EPYC, Intel Xeon)."]}